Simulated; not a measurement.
{"property": "capture of carriers at a defect's level", "host": "wurtzite AlN", "formula": "AlN", "space_group": "P6_3mc", "defect": "an interstitial O", "symbol": "O_i", "level": "(0/-1)", "series": ["Capture at the levels of O_i in wurtzite AlN", "Capture at the (0/-1) level of O_i in wurtzite AlN, alone and with a neighbouring defect", "Capture at the (0/-1) level of interstitials in wurtzite AlN", "Capture at the (0/-1) level of interstitial O, in several hosts"], "method": "Every value is calculated by DFT, and not measured, in our plane-wave PAW DFT code. Each is under its method's name: the screened hybrid HSE06; DD-r²SCAN, which is r²SCAN with a share of 1/ε∞ = 0.236 of unscreened exact exchange; the middle-range hybrid HISS; or plain r²SCAN, whose gap is too narrow. The cell has 160 sites, on r²SCAN's lattice, with one mean-value k-point and smooth cutoffs centred on 510 eV (HSE06 and HISS) and 540 eV (DD-r²SCAN and r²SCAN). Each charge's start came from a search of many sites, shapes and spins in r²SCAN and HSE06. HSE06 relaxed those starts. To find two states that a downhill path joins, one charge's structure is then given the other charge and relaxed. Each method relaxed both states at those spins, and followed each along the line through the minima, with closed shells kept unpolarised. Lower electronic states were searched for at both minima's structures, and not at the other points. The points take a looser SCF tolerance than the default, which moved a test's energy by under 0.2 meV. Where the carrier leaves its orbital on the defect, the difference of the two curves is extended as a straight line. Levels have Kumagai and Oba's correction (Phys. Rev. B 89, 195205), and count from that method's own band edges. The ions beyond the cell are added, as a second vibration that a point charge displaces, to the relaxation energies, Huang–Rhys factors, light, barriers and cross-sections. Cross-sections follow Alkauskas, Yan and Van de Walle (Phys. Rev. B 90, 075202), on each method's anharmonic curves. All take HSE06's electron–phonon coupling with the bands within 26 meV of the edge, uncorrected for the cell's charge, and a point charge's Sommerfeld factor at HSE06's harmonic mean mass. That analysis is by our own code. There is no spin–orbit coupling, dispersion term, vibrational entropy or narrowing of the gap by vibrations.", "lab_check": {"result": "This kind missed most of the marks that were set before it was compared with measurements. Only its levels passed. The figures are HSE06's, mostly for Si, Ge and GaN, and no gate oxide or silicon nitride was checked.", "levels": "Passed in HSE06 and DD-r²SCAN, and missed in the other two. 55 of 57 were found, and missed by 0.13 eV on average (10% of the gap), and by up to 0.67. DD-r²SCAN's missed by 0.13, HISS's by 0.18 and r²SCAN's by 0.28. Differences within a host missed by 0.14 eV, which is 90% of their mean size, though those over 0.2 eV had the right sign in 93% of pairs. The only three in oxides (Ga₂O₃ and ZnO) were all about 0.4 eV too shallow (34 to 71% of their depth). HSE06's gaps of GaN and AlN are 8% too narrow, and the other hybrids' 5 to 16% too wide. Oxides' gaps may be further off.", "relaxation_energies": "Missed. 20 were too large by 0.17 eV on average (53% of the measured mean), as an offset and not a factor, and the other hybrids' were larger still. In GaN about 0.07 eV of that comes from how the measured ones are defined. Changes within a host were good to 28%, and those over 0.1 eV had the right sign in 96% of pairs. Ten phonon energies were 37% too low, largely as they leave out the ions beyond the cell.", "light": "Missed. All 16 energies were too low, by 0.45 eV on average (17%; DD-r²SCAN's missed by 12% and HISS's by 11%) and by up to 1.3 in ZnO, though changes over 0.2 eV within a host all had the right sign. Ten widths in GaN were within 11% on average, but their order was unreliable.", "cross_sections": "Missed badly. 30 of 44 got a value. The 16 that release under three times their relaxation energy were off by a median factor of 10, and by up to 10⁵. The other 14 were off by a median factor of about 6,000, and by up to 10¹⁰ or more, nearly all too low, as were all 7 at attractive centres.", "barriers": "Missed. The cross-sections' own had a value for only 11, which missed by 0.02 eV on average, or as much as their size. Of the 16 classical barriers on the curves, 8 were under 0.1 eV, and the rest were 0.12 to 2.3 eV. So a high barrier or a small cross-section here doesn't show that the real capture is slow."}, "known_error": "A random sample, of 69 levels of 25 defects, was repeated in HSE06 in a cell about twice as large, at one k-point. In gaps over 2 eV the levels moved by 0.3% of the gap on average, the relaxation energies by 1.5% of their mean and the barriers by 5% of theirs. In narrower gaps those were 1.3%, 7% and 27%, the last mostly in a few cases. Cross-sections typically moved under twofold, but at worst by over 10⁵ (in Ge). By the later, fuller set of those repeats, about one in nine distances between the minima, and one in seven Huang–Rhys factors, moved by 10% or more. Searching 26 crossings in all coordinates changed their barriers by about 20% of their mean, and lowered 5 by over 0.1 eV. In a small cell, VASP's HSE06 repeated 172 sums of the two relaxation energies to 0.3% of their mean in the wider gaps, and to 0.5% in the narrower. In one more it ended in another electronic state, and was 55% higher. A barrier that rests on an extended curve is rough. Searching 47 defects again, with three times the random moves, found a state that was over 0.1 eV lower at 5 of their 154 stable charges (3%), all in oxides.", "definitions": "Q is the mass-weighted distance along the straight line from the higher charge's minimum (x = 0) to the lower's (x = 1). A charge's relaxation energy is its energy at the other's structure above its own minimum. Its phonon energy is from the cell's curvature along Q about that minimum, and its Huang–Rhys factor counts the phonons in its relaxation. A barrier on the curves is the least classical energy at which the two states meet, with the carrier at its band's edge. Tunnelling or a crossing off the line can make a real activation energy far lower, and a repulsive centre's field adds to it. Marcus's is (released − λ)²/4λ, for the mean relaxation energy λ, where the two are within twofold. A capture is inverted if it releases more than the final charge's relaxation energy. Light's energies are vertical ones, between the level and that band's edge. They're given where they lie in the gap and both charges keep the carrier on the defect, and don't show that it glows. A width is at half height, for a Gaussian. It takes one vibration along the line for all those in the cell, and so is narrower than they would give wherever soft and stiff ones both take part. A cross-section is for direct capture by many phonons alone, into one final structure, and is the coefficient over √(3kT/m), with the density-of-states mass. It leaves out capture through excited or hydrogen-like states, other vibrations, Auger capture and light, so a real one can be far larger. The carrier is taken to be in its band, though many oxides trap holes by themselves. A host's atom between the sites, with an empty site beside it, has sometimes just swung aside by about 1 Å, with its bonds whole. A small v is a vacancy.", "notes_with_values_in_HSE06_unless_they_name_another_method": ["Some of these results are doubtful; see the notes after them."], "band_gap_eV": {"HSE06": 5.59, "DD-r²SCAN": 6.65, "HISS": 6.62, "r²SCAN": 4.91}, "level_above_valence_band_eV": {"HSE06": 3.95, "DD-r²SCAN": 4.35, "HISS": 4.53, "r²SCAN": 3.16}, "distance_between_the_minima_u½Å": {"HSE06": 4.52, "DD-r²SCAN": 4.51, "HISS": 4.5, "r²SCAN": 4.52}, "longest_move_of_an_atom_Å": {"HSE06": 0.83, "DD-r²SCAN": 0.82, "HISS": 0.82, "r²SCAN": 0.83}, "part_of_each_relaxation_energy_from_ions_beyond_the_cell_eV": 0.2, "states": [{"charge": 0, "net_spin_μB": 0, "structure_in_HSE06": "One O lies 0.93 Å from a 4-fold site of N, with 1 N at 1.44 Å and 2 Al at 1.74 to 1.83 Å. Of the host's other atoms, these have drawn apart: Al–N from 1.90 to 2.88 Å.", "relaxation_energy_eV": {"HSE06": 2.76, "DD-r²SCAN": 2.85, "HISS": 3.17, "r²SCAN": 2.34}, "phonon_energy_meV": {"HSE06": 39, "DD-r²SCAN": 40, "HISS": 42, "r²SCAN": 38}, "Huang_Rhys_factor": {"HSE06": 67.0, "DD-r²SCAN": 68.0, "HISS": 73.0, "r²SCAN": 59.0}}, {"charge": -1, "net_spin_μB": 1, "structure_in_HSE06": "One O lies between the sites, with 3 Al at 1.73 to 1.96 Å and 1 N at 2.03 Å. Of the host's other atoms, these have drawn together: N–Al from 3.08 to 2.05 Å. Of the host's other atoms, these have drawn apart: Al–N from 1.90 to 3.14 Å.", "relaxation_is_a_rough_one_from_an_extended_curve_in": "HSE06, DD-r²SCAN, HISS and r²SCAN", "relaxation_energy_eV": {"HSE06": 4.55, "DD-r²SCAN": 4.82, "HISS": 5.08, "r²SCAN": 4.28}, "phonon_energy_meV": {"HSE06": 53, "DD-r²SCAN": 54, "HISS": 55, "r²SCAN": 53}, "Huang_Rhys_factor": {"HSE06": 84.0, "DD-r²SCAN": 87.0, "HISS": 91.0, "r²SCAN": 79.0}}], "electron_capture": {"reaction": "O_i(0) + e⁻ → O_i(-1)", "centre": "neutral", "energy_released_eV": {"HSE06": 1.65, "DD-r²SCAN": 2.3, "HISS": 2.09, "r²SCAN": 1.75}, "barrier_rests_on_an_extended_curve_in": "HSE06, DD-r²SCAN, HISS and r²SCAN", "Marcus's_barrier_eV": {"HSE06": 0.28, "DD-r²SCAN": 0.15, "HISS": 0.25, "r²SCAN": 0.18}, "absorbed_light_that_frees_the_carrier_eV": {"HSE06": 4.41, "DD-r²SCAN": 5.15, "HISS": 5.26, "r²SCAN": 4.08}, "direct_multiphonon_cross_section_at_300_K_cm²": {"HSE06": 2.5e-24, "DD-r²SCAN": 6.9e-22, "HISS": 1e-23, "r²SCAN": 8.4e-23}, "its_range_among_the_hybrids_in_decades": 2.4, "in_HSE06": {"coupling_eV_per_u½Å": 0.0048, "coupling_taken_at": "O_i(-1)", "Sommerfeld_factor_at_300_K": 1.0, "coefficient_at_300_K_cm³_per_s": 5.3e-17, "cross_section_cm²": {"150 K": "under 1e-24", "450 K": 3.4e-22}}}, "hole_capture": {"reaction": "O_i(-1) + h⁺ → O_i(0)", "centre": "attractive", "energy_released_eV": {"HSE06": 3.95, "DD-r²SCAN": 4.35, "HISS": 4.53, "r²SCAN": 3.16}, "Marcus's_barrier_eV": {"HSE06": 0.01, "DD-r²SCAN": 0.02, "HISS": 0.01, "r²SCAN": 0.0}, "emitted_light_eV": {"HSE06": 1.19, "DD-r²SCAN": 1.5, "HISS": 1.36, "r²SCAN": 0.82}, "its_width_at_0_K_eV": {"HSE06": 0.56, "DD-r²SCAN": 0.57, "HISS": 0.6, "r²SCAN": 0.51}, "doubts_on_the_cross_section": "In r²SCAN the curves cross close to the minimum at which the coupling was taken, where a coupling that is linear in the move vanishes, so the cross-section may be off tenfold or more, mostly by being too small. An attractive centre often captures much faster through its hydrogen-like states.", "direct_multiphonon_cross_section_at_300_K_cm²": {"HSE06": 2e-18, "DD-r²SCAN": 4e-20, "HISS": 4.9e-19, "r²SCAN": 5.2e-17}, "its_range_among_the_hybrids_in_decades": 1.7, "in_HSE06": {"coupling_eV_per_u½Å": 0.031, "coupling_taken_at": "O_i(-1)", "Sommerfeld_factor_at_300_K": 16.0, "coefficient_at_300_K_cm³_per_s": 1.9e-11, "cross_section_cm²": {"150 K": 2.1e-18, "450 K": 3.3e-18}, "its_activation_energy_near_300_K_eV": 0.02}}, "agreement_between_methods": {"the_level_lies": {"in the gap's upper half": "HSE06, DD-r²SCAN, HISS and r²SCAN"}, "the_lower_barrier_on_the_curves_is": {"the electron's": "HSE06, DD-r²SCAN and HISS", "the hole's": "r²SCAN"}, "the_electron's_capture_is": {"not inverted": "HSE06, DD-r²SCAN, HISS and r²SCAN"}, "the_hole's_capture_is": {"inverted": "HSE06, DD-r²SCAN, HISS and r²SCAN"}, "range_of_λ_among_the_hybrids_as_percent_of_its_mean": 12}, "atoms_in_HSE06": {"orbital_that_takes_the_carrier": "By Löwdin's projections at x = 0.43 and one k-point, which can make like atoms differ, it has 41% on N1 (mostly p) and 32% on O1 (mostly p), and 3% on the half of the atoms that is furthest from the defect.", "bonds_and_near_distances_that_change_most_Å_from_0_to_-1": ["Al3–O1 2.683 → 1.962", "N1–O1 1.441 → 2.027", "N1–Al4 2.542 → 2.053", "Al2–O1 1.827 → 1.951", "N1–Al2 2.003 → 1.905", "Al3–N4 1.877 → 1.963"], "columns": "atom | place at x = 0, in Å from the defect's middle | move to x = 1, in Å | moments at x = 0 and 1, in μB | Bader charges likewise", "nearest_atoms": ["O1 | 0.00 0.00 0.00 | -0.82 0.11 0.01 | 0.00 0.23 | -1.16 -1.58", "N1 | 0.00 0.76 1.22 | 0.24 -0.02 0.39 | 0.00 0.52 | -1.46 -1.93", "Al1 | 0.00 0.54 -1.65 | -0.10 0.01 0.15 | 0.00 0.01 | 2.50 2.50", "Al2 | 0.00 -1.24 1.34 | -0.05 0.12 -0.04 | 0.00 0.01 | 2.51 2.51", "N2 | 0.00 -1.31 -1.97 | 0.03 0.03 0.04 | 0.00 0.01 | -2.46 -2.48", "Al3 | -1.64 1.58 1.41 | 0.14 -0.17 -0.10 | 0.00 0.01 | 2.48 2.51", "Al4 | 0.00 0.59 3.76 | 0.01 0.01 -0.11 | 0.00 0.03 | 2.49 2.50", "N3 | 1.59 1.53 3.29 | 0.10 0.05 0.06 | 0.00 0.10 | -2.48 -2.41", "N4 | -1.59 1.53 3.29 | -0.04 -0.02 -0.02 | 0.00 0.00 | -2.48 -2.47"]}, "curves_in_HSE06": {"columns": "x | Q in u½Å | the cell's energy in eV above its own minimum, of O_i(0) | of O_i(-1). Brackets mark a point that the curve leaves out, as one charge's electrons are changing their state there or before it, and a dash one that wasn't obtained.", "points": ["-0.83 | -3.75 | 2.597 | (4.966)", "-0.60 | -2.73 | 1.394 | (3.789)", "-0.39 | -1.77 | 0.596 | (3.004)", "-0.19 | -0.88 | 0.148 | (2.563)", "0.00 | 0.00 | 0.000 | (2.412)", "0.14 | 0.65 | 0.077 | (2.464)", "0.29 | 1.29 | 0.294 | (2.375)", "0.43 | 1.94 | 0.622 | 1.788", "0.57 | 2.58 | 1.029 | 1.100", "0.71 | 3.23 | 1.490 | 0.519", "0.86 | 3.88 | 1.996 | 0.136", "1.00 | 4.52 | 2.560 | 0.000", "1.15 | 5.19 | 3.230 | 0.153", "1.29 | 5.83 | 4.011 | 0.611", "1.43 | 6.48 | 4.979 | 1.412", "1.58 | 7.15 | (6.209) | 2.613"]}, "host_crystal": {"primitive_cell_Å": ["3.1071 0.0000 0.0000", "-1.5536 2.6908 0.0000", "0.0000 0.0000 4.9789"], "supercell_matrix": [[-4, 0, 0], [1, -2, 2], [2, 5, 0]], "nearest_image_Å": 12.4, "means_over_directions_in_r²SCAN": {"optical_permittivity": 4.24, "static_permittivity": 8.23, "mean_longitudinal_optical_phonon_meV": 113}, "masses_of_one_band_and_valley_in_HSE06": {"electron": {"density_of_states": 0.3, "harmonic_mean": 0.3}, "hole": {"density_of_states": 1.6, "harmonic_mean": 0.64}}}, "notes_on_the_results": {"notes_with_values_in_HSE06_unless_they_name_another_method": ["O_i(-1) is never the lowest charge (a negative U), by at least 0.63 eV: 0 and -2 are equal at 3.32 eV from the valence band's edge.", "In HSE06 and r²SCAN the carrier changes its orbital on the defect between the minima. The curves keep to one orbital, so barriers beyond that change are less sure.", "In HSE06, DD-r²SCAN, HISS and r²SCAN an atom moves by over 0.6 Å, so one straight vibration describes the change only roughly.", "In DD-r²SCAN and HISS the curves leave out one or more points at or between the minima, from where the energy or slope breaks from their trend, so barriers beyond that are less sure."]}, "run_times": ["HSE06 relaxation and search for lower electronic states in our DFT code, 3 runs (161 atoms): 15 to 18 s each on one H100.", "HSE06 in our DFT code: both charges' relaxations, the points of both curves, and the searches for lower electronic states (161 atoms): 137 s on one H100.", "HSE06 relaxation of the perfect supercell, and band edges in the primitive cell, in our DFT code (160 atoms): 10 s on one H200.", "HSE06 electron–phonon couplings with the band edges in our DFT code (161 atoms): 64 s on one H100.", "DD-r²SCAN in our DFT code: both charges' relaxations, the points of both curves, and the searches for lower electronic states (161 atoms): 174 s on one H100.", "DD-r²SCAN relaxation of the perfect supercell, and band edges in the primitive cell, in our DFT code (160 atoms): 15 s on one H200.", "HISS in our DFT code: both charges' relaxations, the points of both curves, and the searches for lower electronic states (161 atoms): 189 s on one H100.", "HISS relaxation of the perfect supercell, and band edges in the primitive cell, in our DFT code (160 atoms): 26 s on one H200.", "r²SCAN in our DFT code: both charges' relaxations, the points of both curves, and the searches for lower electronic states (161 atoms): 536 s on 32 vCPUs (AMD EPYC 9755).", "r²SCAN relaxation of the perfect supercell, and band edges in the primitive cell, in our DFT code (160 atoms): 20 s on one H200."]}